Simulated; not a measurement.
{"formula": "DyFe4Si2", "space_group": "Pnnm", "property": "orbital make-up of the electronic states", "method": {"name": "r²SCAN, with Löwdin's projections of the states", "program": "our DFT code", "known_error": "In our tests on 61 crystals, our DFT code and VASP agreed within 0.05 eV on a centre and 1 point on a share nine times in ten, but another choice of orbitals often changes a share by 10 to 60% of itself, and typically moves a centre by 0.1 eV, or by 0.3 for an early metal's d and 0.7 for a metal's p."}, "notes": ["Our DFT code projects the states on free atoms' orbitals, made orthogonal by Löwdin's method, and our own script averages over energy, so counts and shares are approximate.", "A shell's centre is the mean energy of the middle 80% of its filled states, over all its element's atoms, and its marks are the means around their 10% and 90% points. Its count includes its share of the bonds, so a formally empty shell has one too.", "Energies are from the Fermi level, and states are counted down to −12 eV, or −17 for Dy 5d and Si 3p. A shell may have gaps between its marks, so its centre is a mean and needn't be a level. Weight in a distant band can pull a mark far out, and the centre too.", "Densities of states are of both spins, and are converged to about 5%, except beside narrow peaks and in dips. Those at the Fermi level are averaged over about 0.1 eV, so beside a steep edge they take in its tail.", "The rest of the states lies in shells that aren't named, such as most elements' outer s, or in no orbital, as between the atoms. Most metals' empty p shells aren't projected on, so their neighbours' counts and shares take in part of that weight.", "The d shell of Dy is wide enough to take in part of the neighbours' states, so its weight in the filled states and at the Fermi level can be too high.", "The remaining notes are on the crystal's structure and ground state.", "Dy is calculated as trivalent, with its 4f electrons held in the core, so their moment and levels are left out. Its PAW file is pslibrary's, regenerated with an added f projector that was set by agreement with VASP.", "r²SCAN puts the magnetic metals Cr, Fe and Co too low in energy beside many of their compounds, so one that has been made can seem unstable, most of all where that element is among its competing phases.", "r²SCAN can give a metal moments that are too large, or that the real one lacks, and can choose the wrong order."], "structure": {"cell": {"a": 6.508, "b": 7.614, "c": 4.002}, "sites": [["Dy", "2a", 0, 0, 0], ["Fe", "4g", 0.1474, 0.377, 0], ["Fe", "4g", 0.4428, 0.1517, 0], ["Si", "4g", 0.2457, 0.6843, 0]], "relaxed_in": "r²SCAN", "starting_structure": "a calculated one from the Materials Project"}, "values": {"filled_shells": {"Dy 5d": {"electrons_per_atom": 2.5, "centre_eV": -2.73, "lower_mark_eV": -7.6, "upper_mark_eV": -0.5}, "Fe 3d": {"electrons_per_atom": 6.8, "centre_eV": -2.44, "lower_mark_eV": -4.4, "upper_mark_eV": -0.8}, "Si 3p": {"electrons_per_atom": 3.2, "centre_eV": -3.53, "lower_mark_eV": -5.6, "upper_mark_eV": -1.0}}, "states_at_the_fermi_level_per_eV_per_atom": 0.42, "mean_states_per_eV_per_atom_in_ranges_from_the_fermi_level": {"−1.5 to 0 eV": 0.99, "−0.3 to 0 eV": 0.54, "0 to 0.3 eV": 0.4, "0 to 1.5 eV": 0.55}, "shares_at_the_fermi_level_percent": {"Fe 3d": 57, "Si 3p": 19, "Dy 5d": 14, "the rest": 10}, "states_at_the_fermi_level_per_eV_per_atom_of_its_element": {"Dy 5d": 0.42, "Fe 3d": 0.42, "Si 3p": 0.28}}, "ground_state": {"method": "r²SCAN", "program": "our DFT code", "energy_above_hull_meV_per_atom": 21, "magnetic_order_without_4f_moments": "ferromagnetic", "kind_of_order_is_decided_in_this_method": false}, "notes_on_the_results": {"notes": ["Within 1.5 eV of the Fermi level the density of states, per eV and atom and averaged over about 0.1 eV, is highest (1.41) at −1.00 eV. Within 1.5 eV of the Fermi level it is lowest (0.37) at +0.10 eV.", "The remaining notes are on the crystal's structure and ground state.", "The crystal's relaxation began in space group P4_2/mnm with 14 atoms in the primitive cell, and didn't keep that symmetry."]}, "run_times": {"this_property": ["Our DFT code, r²SCAN single point with density of states (14 atoms, 270 k-points, 1,440-point k-mesh for the density of states, spin-polarised): 91 s on 16 vCPUs (AMD EPYC)."]}}